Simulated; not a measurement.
{"formula": "Y4TiSi2O9F6", "space_group": "Cmcm", "property": "pair of antisites", "of": {"defect": "Si and Ti on each other's sites", "charge": 0}, "method": {"name": "r²SCAN supercell, relaxed in a fixed cell", "program": "dft", "known_error": "It wasn't checked against measurement; in our tests larger cells changed it by up to 0.52 eV, and may change it by more where the two atoms aren't neighbours or leave their sites."}, "notes": ["Two nearby atoms of unlike elements, from among Si, Ti and Y, were exchanged in a supercell of 88 atoms that repeats every 10.6 Å, and all atoms were relaxed in the fixed cell.", "Only the neutral defect was calculated, though in a crystal with a gap a charged one may cost less.", "An element's sites are numbered in the order in which the structure lists them.", "The remaining notes are on the crystal's structure and ground state.", "In a wide-gap oxide of Ti, V, Nb, Ta, Mo or W, the gap in r²SCAN is typically 0 to 15% below the measured edge of absorption, by our tests."], "values": {"energy_to_exchange_two_nearby_atoms_eV": 1.15}, "structure": {"cell": {"a": 14.89, "b": 10.583, "c": 7.05}, "sites": [["Y", "8g", 0.1301, 0.2071, 0.25], ["Y", "8g", 0.1462, 0.5645, 0.25], ["Ti", "4a", 0, 0, 0], ["Si", "8g", 0.157, 0.8797, 0.25], ["O", "4c", 0, 0.0631, 0.25], ["O", "8g", 0.2086, 0.0147, 0.25], ["O", "8g", 0.2189, 0.7533, 0.25], ["O", "16h", 0.0942, 0.1268, 0.5573], ["F", "4c", 0, 0.3042, 0.25], ["F", "4c", 0, 0.5898, 0.25], ["F", "16h", 0.1417, 0.3873, 0.0618]], "relaxed_in": "r²SCAN", "starting_structure": "a calculated one from the Materials Project"}, "ground_state": {"method": "r²SCAN", "program": "dft", "energy_above_hull_meV_per_atom": 0, "magnetic_order": "none"}, "notes_on_the_results": {"notes": ["The cheapest pair is Si–Ti (3.19 Å), whose exchange takes 1.15 eV.", "The mean distance to the atoms that were nearest to each site goes from 1.64 to 1.80 Å with Ti on Si's site (4 O) and from 1.95 to 1.80 Å with Si on Ti's site (6 O).", "The crystal's gap in r²SCAN is 3.29 eV, and the swap leaves no level deep in it, and no free electrons or holes.", "A learned potential (PET-OMat) gave DFT its first guess, and found no other low minimum by pushing the atoms around this pair, leaving aside any in which it goes back. Further pairs were relaxed only with that potential, which puts Ti–Y2 (5.60 Å), Ti–Y2 (5.39 Å), Ti–Y1 (3.42 Å) and 4 more higher, though it can misrank them."]}, "run_times": {"this_property": ["The learned potential PET-OMat, relaxations of a supercell with an antisite pair (88 atoms, 8 defect positions): 76 s on 16 vCPUs (Intel Xeon).", "r²SCAN relaxation in a fixed cell, 2 runs (88 atoms, 8 k-points): 49 s (5 steps) and 51 s (6 steps) on 16 vCPUs (Intel Xeon).", "r²SCAN single point, 4 runs: from 24 s (44 atoms, 54 k-points) to 87 s (88 atoms, 8 k-points, spin-polarised) on 16 vCPUs (Intel Xeon), summing to 4.1 min.", "r²SCAN single point (44 atoms, 16 k-points): 20 s on 4 vCPUs (Intel Xeon).", "Together these used 1.9 vCPU-hours.", "Its runs, timed or not, include those on the perfect crystal."]}}